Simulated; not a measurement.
{"formula": "BaFe2(P2O7)2", "space_group": "C2/c", "property": "electric field gradients and quadrupole couplings", "method": {"name": "r²SCAN+U (U = 2.5 eV on Fe)", "program": "dft", "known_error": "In our tests on 74 crystals, none a known magnet or with a U, 83 quadrupole couplings lay typically 10% from the measured ones, but small ones can be far off, and in four salts with nearly degenerate d orbitals Fe's Mössbauer splittings were mostly 1.6 to 3 times too large."}, "notes": ["The gradients are for atoms at rest. Vzz is the tensor's principal value of largest size. A coupling is the size of eQVzz/h, for the isotope's tabulated quadrupole moment Q (Stone, IAEA, INDC(NDS)-0833, 2021). A site's number counts its element's sites in the structure's order.", "The gradients are those of the magnetic state, whose order, uneven filling of the orbitals or slight distortion can give a site a gradient or an asymmetry that the structure's symmetry forbids. Where it makes a site's atoms differ, the largest is given. An NQR line leaves out the hyperfine field of that order, which would split it.", "The remaining notes are on the crystal's structure and ground state.", "A real form can lie above another if it is made at high pressure or temperature. DFT can also misrank two forms, as r²SCAN puts rutile above anatase, and hcp Co above bcc.", "In our tests on oxides, the gap in r²SCAN with a U missed measured ones by 0.5 eV on average, and was about as often too wide as too narrow.", "r²SCAN+U can choose the wrong magnetic order, or give one to a crystal that really has none."], "caution": "Some of these results are doubtful; see the notes after them.", "structure": {"cell": {"a": 10.64, "b": 10.485, "c": 9.71, "beta": 103.21}, "sites": [["Ba", "4c", 0.25, 0.25, 0], ["Fe", "4a", 0, 0, 0], ["Fe", "4e", 0, 0.4506, 0.25], ["P", "8f", 0.0596, 0.3096, 0.5571], ["P", "8f", 0.2194, 0.0436, 0.2992], ["O", "8f", 0.0217, 0.1739, 0.5848], ["O", "8f", 0.0336, 0.4014, 0.8941], ["O", "8f", 0.0654, 0.3304, 0.4051], ["O", "8f", 0.1261, 0.0821, 0.1631], ["O", "8f", 0.1556, 0.0078, 0.4176], ["O", "8f", 0.1821, 0.4421, 0.2146], ["O", "8f", 0.1999, 0.3262, 0.6589]], "relaxed_in": "r²SCAN+U (U = 2.5 eV on Fe)", "starting_structure": "a measured one from the Crystallography Open Database"}, "values": {"sites": {"Ba": {"Vzz_1e21_V_per_m2": 11.1, "asymmetry": 0.2, "isotope": "137Ba", "quadrupole_coupling_size_MHz": 63.5, "highest_NQR_line_MHz": 31.9}, "Fe1": {"Vzz_1e21_V_per_m2": 1.93, "asymmetry": 0.83}, "Fe2": {"Vzz_1e21_V_per_m2": -2.76, "asymmetry": 0.13}, "P1": {"Vzz_1e21_V_per_m2": 4.34, "asymmetry": 0.21}, "P2": {"Vzz_1e21_V_per_m2": 5.63, "asymmetry": 0.11}, "O1": {"Vzz_1e21_V_per_m2": 9.31, "asymmetry": 0.06, "Vzz_axis": "towards a neighbouring P", "isotope": "17O", "quadrupole_coupling_size_MHz": 5.77, "highest_NQR_line_MHz": 1.73}, "O2": {"Vzz_1e21_V_per_m2": 9.36, "asymmetry": 0.61, "Vzz_axis": "towards a neighbouring P", "isotope": "17O", "quadrupole_coupling_size_MHz": 5.8, "highest_NQR_line_MHz": 1.64}, "O3": {"Vzz_1e21_V_per_m2": 9.55, "asymmetry": 0.06, "Vzz_axis": "towards a neighbouring P", "isotope": "17O", "quadrupole_coupling_size_MHz": 5.91, "highest_NQR_line_MHz": 1.77}, "O4": {"Vzz_1e21_V_per_m2": 9.3, "asymmetry": 0.35, "Vzz_axis": "towards a neighbouring P", "isotope": "17O", "quadrupole_coupling_size_MHz": 5.76, "highest_NQR_line_MHz": 1.69}, "O5": {"Vzz_1e21_V_per_m2": 9.53, "asymmetry": 0.08, "Vzz_axis": "towards a neighbouring P", "isotope": "17O", "quadrupole_coupling_size_MHz": 5.9, "highest_NQR_line_MHz": 1.77}, "O6": {"Vzz_1e21_V_per_m2": 8.95, "asymmetry": 0.44, "Vzz_axis": "towards a neighbouring P", "isotope": "17O", "quadrupole_coupling_size_MHz": 5.54, "highest_NQR_line_MHz": 1.61}, "O7": {"Vzz_1e21_V_per_m2": 12.4, "asymmetry": 0.49, "Vzz_axis": "at 25° to its shortest bond (to P)", "isotope": "17O", "quadrupole_coupling_size_MHz": 7.7, "highest_NQR_line_MHz": 2.22}}}, "ground_state": {"method": "r²SCAN+U", "program": "dft", "energy_above_hull_meV_per_atom": 8, "magnetic_order": "ferrimagnetic"}, "notes_on_the_results": {"notes": ["By Löwdin's projections, O3's p orbital along the axis of Vzz holds 1.57 electrons, and the two across it 1.78 each on average; O5's p orbital along the axis of Vzz holds 1.57 electrons, and the two across it 1.79 each on average; O7's p orbital along the axis of Vzz holds 1.48 electrons, and the two across it 1.79 each on average. These counts move charge from anions to cations, so they compare only between sites with like neighbours, and to about 0.03 electron. In our tests such counts followed large changes of a gradient, but not always those of about 10%.", "Where the asymmetry is near 1, Vzz's sign and axis say little.", "The remaining notes are on the crystal's structure and ground state.", "The crystal lies 8 meV per atom above another structure of this formula, a measured one (COD 1562446) in space group P-1.", "Its opposed Fe moments are equal, as in an antiferromagnet, and it counts as ferrimagnetic only because no symmetry relates their sites."]}, "run_times": {"this_property": ["r²SCAN+U single point with electric field gradients (42 atoms, 96 k-points, spin-polarised): 68 s on 16 vCPUs (AMD EPYC).", "r²SCAN+U single point (42 atoms, 96 k-points, spin-polarised): 97 s on 16 vCPUs (AMD EPYC).", "Together these used 44 vCPU-minutes."]}}